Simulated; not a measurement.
{"formula": "Sr4InO5", "space_group": "I4", "property": "orbital make-up of the electronic states", "method": {"name": "r²SCAN, with Löwdin's projections of the states", "program": "our DFT code", "known_error": "In our tests on 61 crystals, our DFT code and VASP agreed within 0.05 eV on a centre and 1 point on a share nine times in ten, but another choice of orbitals often changes a share by 10 to 60% of itself, and typically moves a centre by 0.1 eV, or by 0.3 for an early metal's d and 0.7 for a metal's p."}, "notes": ["Our DFT code projects the states on free atoms' orbitals, made orthogonal by Löwdin's method, and our own script averages over energy, so counts and shares are approximate.", "A shell's centre is the mean energy of the middle 80% of its filled states, over all its element's atoms, and its marks are the means around their 10% and 90% points. Its count includes its share of the bonds, so a formally empty shell has one too.", "What a shell has below the lowest energy that is counted, as in the 2s bands of N, O and F, is left out, so its count can be short.", "Energies are from the Fermi level, and states are counted down to −12 eV, or −17 for In 5s. A shell may have gaps between its marks, so its centre is a mean and needn't be a level. Weight in a distant band can pull a mark far out, and the centre too.", "Densities of states are of both spins, and are converged to about 5%, except beside narrow peaks and in dips. Those at the Fermi level are averaged over about 0.1 eV, so beside a steep edge they take in its tail.", "The rest of the states lies in shells that aren't named, such as most elements' outer s, or in no orbital, as between the atoms. Most metals' empty p shells aren't projected on, so their neighbours' counts and shares take in part of that weight.", "The empty d shell of Sr is projected on for the shares, and not for the counts.", "The d shell of Sr is wide enough to take in part of the neighbours' states, so its weight at the Fermi level can be too high.", "These states are calculated without spin–orbit coupling, which would split In 5p."], "structure": {"cell": {"a": 8.055, "c": 5.18}, "sites": [["Sr", "8c", 0.1022, 0.2977, 0], ["In", "2a", 0, 0, 0.4924], ["O", "2a", 0, 0, 0.0799], ["O", "8c", 0.0992, 0.3008, 0.4989]], "relaxed_in": "r²SCAN", "starting_structure": "a calculated one from the Alexandria database"}, "values": {"filled_shells": {"In 5s": {"electrons_per_atom": 1.2, "centre_eV": -4.68, "lower_mark_eV": -6.5, "upper_mark_eV": -0.2}, "In 5p": {"electrons_per_atom": 1.0, "centre_eV": -4.04, "lower_mark_eV": -4.5, "upper_mark_eV": -2.1}, "O 2p": {"electrons_per_atom": 5.3, "centre_eV": -3.36, "lower_mark_eV": -4.4, "upper_mark_eV": -2.7}}, "states_at_the_fermi_level_per_eV_per_atom": 0.14, "mean_states_per_eV_per_atom_in_ranges_from_the_fermi_level": {"−1.5 to 0 eV": 0.067, "−0.3 to 0 eV": 0.21, "0 to 0.3 eV": 0.12, "0 to 1.5 eV": 0.067}, "shares_at_the_fermi_level_percent": {"O 2p": 39, "In 5s": 33, "In 5p": 9, "Sr 4d": 9, "the rest": 10}, "states_at_the_fermi_level_per_eV_per_atom_of_its_element": {"Sr 4d": 0.03, "In 5s": 0.45, "In 5p": 0.12, "O 2p": 0.1}}, "ground_state": {"method": "r²SCAN", "program": "our DFT code", "energy_above_hull_meV_per_atom": 125, "magnetic_order": "none"}, "notes_on_the_results": {"notes": ["Within 1.5 eV of the Fermi level the density of states, per eV and atom and averaged over about 0.1 eV, is highest (0.25) at −0.25 eV. It stays above half of that from −0.42 to +0.13 eV. Within 1.5 eV of the Fermi level it is lowest (0.000) at +1.35 eV."]}, "run_times": {"this_property": ["Our DFT code, r²SCAN single point with density of states, 2 runs (10 atoms, 8×8×8 k-mesh, 15×15×15 k-mesh for the density of states): 43 to 54 s each on 16 vCPUs (AMD EPYC).", "Of these, the runs added for the analysis of the shells (methods run: r²SCAN) used 14 vCPU-minutes.", "Of these, the runs added for the analysis of the Fermi level (methods run: r²SCAN) used 11 vCPU-minutes.", "A calculation may also rest on runs that weren't added for it."]}}